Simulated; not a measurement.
{"formula": "Mo2TeSe3", "space_group": "P-6m2", "property": "effective masses", "method": {"name": "r²SCAN+rVV10 without spin–orbit coupling or phonons, as the bare bands' conductivity masses, averaged over each edge's carriers at 300 K", "program": "The DFT code and BoltzTraP2 26.3.1", "known_error": "In our tests against HSE06 with spin–orbit coupling, r²SCAN's mean masses were 8% off for the electrons of 12 semiconductors and 13% off for the holes of nine, which were mostly too light."}, "notes": ["A carrier's mass is the harmonic mean over directions.", "The distance to the next band is the least at one k-point, among the states within 0.1 eV of the edge.", "Spin–orbit coupling on its heavy atoms can change the masses markedly.", "Values are capped at 50 mₑ. A heavier mass is only rough, and the interpolation's noise can make it far too light.", "The remaining notes are on the crystal's structure and ground state.", "Without spin–orbit coupling, a narrow gap in r²SCAN+rVV10 of a compound of Sb, Te, Hg or Tl can be too wide as well as too narrow."], "values": {"electron_mass_mₑ": 0.77, "electron_masses_by_direction_mₑ": {"in the ab plane": 0.52, "along c": 19}, "electron_density_of_states_mass_mₑ": 2.8, "effective_density_of_conduction_states_at_300_K_per_cm3": 1.2e+20, "conduction_bottom_at": "K", "distance_to_the_next_conduction_band_eV": 0.0, "hole_mass_mₑ": 0.97, "hole_masses_by_direction_mₑ": {"in the ab plane": 0.65, "along c": "over 50"}, "hole_density_of_states_mass_mₑ": 2.5, "effective_density_of_valence_states_at_300_K_per_cm3": 9.6e+19, "valence_top_at": "M", "distance_to_the_next_valence_band_eV": 1.08}, "structure": {"cell": {"a": 3.361, "c": 26.754}, "sites": [["Mo", "1a", 0, 0, 0], ["Mo", "1b", 0, 0, 0.5], ["Mo", "2h", "1/3", "2/3", 0.2428], ["Te", "2h", "1/3", "2/3", 0.4303], ["Se", "2g", 0, 0, 0.1815], ["Se", "2g", 0, 0, 0.3041], ["Se", "2h", "1/3", "2/3", 0.0613]], "relaxed_in": "r²SCAN+rVV10", "starting_structure": "a calculated one from the Alexandria database"}, "ground_state": {"method": "r²SCAN+rVV10", "program": "dft", "energy_above_hull_meV_per_atom": 23, "magnetic_order": "none"}, "notes_on_the_results": {"notes": ["Three bands meet at the conduction bottom, to within 5 meV.", "Holes, whose edge lies at M: 0.65 mₑ in the ab plane and over 100000 along c, with a harmonic mean of 0.97. Their density-of-states mass, with all bands and valleys, is 2.45 mₑ. At the edge's own wavevector, the next band lies 1.08 eV lower. Among the states within 0.1 eV of the edge, that vertical distance is no smaller."]}, "run_times": {"this_property": ["r²SCAN+rVV10 single point with band energies, 5 runs (12 atoms, 162 k-points): from 11 s (bands at 38 k-points) to 51 s (bands at 320 k-points) on 16 vCPUs (AMD EPYC), summing to 2.6 min.", "r²SCAN+rVV10 single point with band energies, 2 runs (12 atoms, 162 k-points): 16 s (bands at 2 k-points) and 21 s (bands at 13 k-points) on 4 vCPUs (AMD EPYC).", "BoltzTraP2, band interpolation and Boltzmann transport (12 atoms, 5 bands, 283 irreducible k-points): 26 s on 4 vCPUs (AMD EPYC).", "Together these used 45 vCPU-minutes."]}}